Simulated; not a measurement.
{"formula": "Hf2Sn", "space_group": "Pnma", "property": "Mössbauer parameters", "of": {"nucleus": "119Sn"}, "method": {"name": "r²SCAN", "program": "our DFT code", "known_error": "In our tests its isomer shifts missed 27 measured ones by 0.12 mm/s on average, and its splittings were typically a quarter off, and too large for tin(II)."}, "notes": ["The parameters are for atoms at rest. Velocities are for the γ ray of 23.87 keV. The splitting has the sign of eQVzz, for the excited level's tabulated quadrupole moment Q of −132 mb (Stone, IAEA, INDC(NDS)-0833, 2021).", "The isomer shift is against CaSnO₃ or SnO₂, from the density at the nucleus by a straight line that is fitted to the measured shifts of 27 sites. How well it ranks similar crystals hasn't been tested.", "Spin–orbit coupling is left out, which can move the gradients at and beside Hf and Sn. In our tests it moved some heavy elements' by next to nothing, and Bi's in Bi₂Se₃ by over half."], "caution": "The crystal's structure or ground state is in some doubt; see the notes after the results.", "values": {"sites": {"Sn": {"isomer_shift_mm_per_s": 1.57, "quadrupole_splitting_mm_per_s": -0.6, "Vzz_1e21_V_per_m2": 7.06, "asymmetry": 0.42, "Vzz_axis": "at 64° to its shortest bond (to Hf)"}}}, "structure": {"cell": {"a": 5.895, "b": 4.789, "c": 9.137}, "sites": [["Hf", "4c", 0.1165, 0.25, 0.1987], ["Hf", "4c", 0.1483, 0.25, 0.5357], ["Sn", "4c", 0.1661, 0.25, 0.8675]], "relaxed_in": "r²SCAN", "starting_structure": "a calculated one from the Alexandria database"}, "ground_state": {"method": "r²SCAN", "program": "our DFT code", "energy_above_hull_meV_per_atom": 28, "magnetic_order": "none"}, "notes_on_the_results": {"notes": ["By Löwdin's projections, Sn's valence shell holds 1.26 s and 3.06 p electrons, of which the p orbital along the axis of Vzz holds 0.97 electrons, and the two across it 1.05 each on average. These counts move charge from anions to cations, so they compare only between sites with like neighbours, and to about 0.03 electron. In our tests an imbalance of under 0.2 electron followed the gradient poorly. In a few test crystals an s electron was worth about +3.6 mm/s of shift, and a p electron −0.4.", "The remaining notes are on the crystal's structure and ground state.", "Only estimates put some other structures of this formula higher, so one may still be lower. They rest partly on a stored DFT result in ABINIT's r²SCAN, shifted by a fit to the scale of our DFT code's r²SCAN, and partly on a structure that a learned potential relaxed, and DFT didn't."]}, "run_times": {"this_property": ["Our DFT code, r²SCAN single point with electric field gradients (12 atoms, 720 k-points): 20 s on 16 vCPUs (AMD EPYC).", "Our DFT code, r²SCAN single point with electric field gradients (12 atoms, 336 k-points): 72 s on 4 vCPUs (Intel Xeon).", "Our DFT code, r²SCAN single point (12 atoms, 336 k-points): 1.7 min on 4 vCPUs (Intel Xeon).", "Together these used 17 vCPU-minutes."]}}